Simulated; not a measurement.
{"formula": "Pt3CuGa", "space_group": "C2/c", "property": "Bader charges", "method": {"name": "r²SCAN, with Bader's analysis of the density", "program": "our DFT code", "known_error": "In our tests on over 100 crystals, our DFT code's and VASP's mean charges of an element differed by 0.01 e in the median, and by about 0.3 e at most, in perchlorates, where our DFT code's match a calculation with all the electrons."}, "notes": ["Sites are numbered by element in the order of the structure's list, and are given only where an element's atoms differ by 0.05 e or more.", "A Bader charge is not an oxidation state: in a salt it's usually smaller, and in an alloy it also counts how the atoms share the space.", "Our own script averages the atoms' charges, and gives any maximum of the density on a bond between two like atoms of a non-metal or metalloid to those atoms.", "Electrons between the atoms, as in an electride, count as an atom's unless the density has a maximum there.", "The values leave out spin–orbit coupling."], "structure": {"cell": {"a": 4.356, "b": 15.272, "c": 4.361, "beta": 99.89}, "sites": [["Pt", "4e", 0, 0.0588, 0.25], ["Pt", "4e", 0, 0.2496, 0.25], ["Pt", "4e", 0, 0.4387, 0.25], ["Cu", "4e", 0, 0.8493, 0.25], ["Ga", "4e", 0, 0.6517, 0.25]], "relaxed_in": "r²SCAN", "starting_structure": "a calculated one from the Alexandria database"}, "values": {"mean_charges_e": {"Pt": -0.45, "Cu": 0.4, "Ga": 0.94}, "charges_of_unlike_sites_e": {"Pt1": -0.36, "Pt2": -0.59, "Pt3": -0.39}, "mean_basin_volumes_Å3": {"Pt": 17.2, "Cu": 9.9, "Ga": 10.0}}, "ground_state": {"method": "r²SCAN", "program": "our DFT code", "energy_above_hull_meV_per_atom": 49, "magnetic_order": "none"}, "run_times": {"this_property": ["Our DFT code, r²SCAN single point with Bader charges (10 atoms, 675 k-points): 34 s on 16 vCPUs (Intel Xeon)."]}}